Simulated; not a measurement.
{"formula": "LiH", "space_group": "Fm-3m", "property": "relaxed structure and ground state", "method": {"name": "B3LYP", "program": "dft", "in_general": "The crystal is relaxed with density functional theory in a plane-wave PAW code, using B3LYP, a hybrid functional that was fitted to molecules, with a fifth of exact exchange, with spin. DFT starts from a learned potential's guess (PET-MAD or PET-OMat) where that lies near the starting structure, and from the starting structure too where the guess goes far. A few collinear magnetic orders are tried wherever a moment survives, and the relaxation keeps the starting symmetry unless such an order lowers it. All this is at 0 K, for perfectly ordered crystals, without zero-point energy, spin–orbit coupling, a Hubbard U or long-range dispersion forces. Here r²SCAN relaxes each crystal first and searches its magnetic orders. B3LYP then relaxes it again on a coarser k-mesh, and its energy is corrected to the usual mesh by the change that r²SCAN shows between the two. In HSE06, where we tested it, that leaves an error of about 2 meV per atom in an insulator, and up to 20 in a metal. Where both functionals give a crystal no moments and a gap of over 0.15 eV, and r²SCAN shows that the coarser mesh displaces its structure, that is corrected in the same way."}, "values": {"volume_Å3_per_atom": 8.02, "density_g_per_cm3": 0.82, "formation_energy_eV_per_atom": -0.529, "band_gap_eV": 4.75, "least_direct_gap_eV": 4.75, "magnetic_order": "none"}, "structure": {"cell": {"a": 4.003}, "sites": [["Li", "4a", 0, 0, 0], ["H", "4b", 0.5, 0.5, 0.5]], "relaxed_in": "B3LYP", "starting_structure": "a measured one, of the deuterated compound, from the Crystallography Open Database", "before_relaxation": {"space_group": "Fm-3m", "cell": {"a": 4.074}, "sites": [["Li", "4a", 0, 0, 0], ["H", "4b", 0.5, 0.5, 0.5]]}}, "measured": ["Measured at an unlisted temperature: a = 4.074 Å (Wu et al., Acta Crystallographica B, 2007; COD 2102764). That crystal had deuterium in place of hydrogen. The relaxed volume is 5.1% smaller."], "notes_on_the_results": {"notes": ["Relaxed LiH: space group Fm-3m, 2 atoms in the primitive cell, 8.02 Å³ per atom, 0.82 g/cm³", "Neighbours: Li has 6 H at 2.00 Å [LiH₆ octahedron]. H has 6 Li at 2.00 Å. The shortest Li–Li distance is 2.83 Å.", "Formation energy: −0.529 eV per atom, from bcc Li (space group Im-3m) and H₂ molecules.", "Magnetism: no moments.", "r²SCAN had relaxed the crystal to 8.04 Å³ per atom.", "Band gap (B3LYP): 4.75 eV, direct, at X. On this structure r²SCAN's gap is 3.63 eV, and direct."]}, "run_times": {"this_calculation": ["r²SCAN single point, 4 runs (2 atoms): from 1 s (8×8×8 k-mesh, spin-polarised) to 1 s (6×6×6 k-mesh) on 4 vCPUs (Intel Xeon), summing to 4 s.", "r²SCAN relaxation (2 atoms, 8×8×8 k-mesh, 3 steps): 1 s on 4 vCPUs (Intel Xeon).", "B3LYP relaxation (2 atoms, 6×6×6 k-mesh, 3 steps): 3 s on 16 vCPUs (Intel Xeon).", "r²SCAN single point with band energies, 2 runs (2 atoms, 8×8×8 k-mesh): 1 s (bands at 133 k-points) and 1 s (bands at 12 k-points) on 4 vCPUs.", "B3LYP single point with band energies (2 atoms, 7×7×7 k-mesh, bands at 1 k-point): 2 s on 16 vCPUs (Intel Xeon).", "Together these used 1.8 vCPU-minutes."]}}